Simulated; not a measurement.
{"formula": "WMo3Te6Se2", "space_group": "P-6m2", "property": "Seebeck coefficient against doping and temperature", "of": {"carriers": "electrons"}, "method": {"name": "Boltzmann equation at a constant relaxation time, on r²SCAN's bands with spin–orbit coupling and without rVV10", "program": "The DFT code and BoltzTraP2 26.3.1", "known_error": "In our tests on 18 doped crystals with gaps under 1 eV in r²SCAN, it missed 76 measured coefficients by 24 μV/K in the median, and nine in ten by under 100. Our checks add no k-points between the lines that a note describes, so a value can occasionally be off by several times what they show, above all where many bands cross near an edge, as in a supercell."}, "notes": ["The undoped values hang on the gap, and the coefficient above all on the assumption that electrons and holes have the same relaxation time. At 300 K they hold only for a perfect crystal, since a real one's defects can outnumber so few carriers.", "Each mass is that of one parabolic band with as many electrons and the same conductivity or Seebeck coefficient. Those are of the electrons alone, and count the undoped crystal's own among them.", "While one sign of carrier conducts, the coefficient depends on how the relaxation time changes with energy, and not on its length. The second set of values has scattering in proportion to the density of states, which in doped crystals missed measurements by more, nearly always falling short, and sometimes had the wrong sign.", "The highest power factor is sought among the dopings of 10¹⁷ to 10²¹ per cm³ that give the coefficient the carriers' own sign, and leave the Fermi level within 0.5 eV of the gap.", "Doping only moves the Fermi level in the static crystal's bands, which is crude at 10²¹ per cm³. Phonon drag and polarons are left out, and whether the crystal can be so doped or so heated isn't calculated.", "The remaining notes are on the crystal's structure and ground state.", "Without spin–orbit coupling, a narrow gap in r²SCAN+rVV10 of a compound of Sb, Te, Hg or Tl can be too wide as well as too narrow."], "caution": "Some of these results are doubtful; see the notes after them.", "values": {"net_doping_per_cm3": [1e+18, 1e+19, 1e+20, 1e+21], "seebeck_coefficient_microvolt_per_K": {"300 K": [-444, -247, -66, null], "600 K": [-270, -298, -115, null], "900 K": [-151, -209, -153, null]}, "seebeck_coefficient_with_scattering_by_density_of_states_microvolt_per_K": {"300 K": [-427, -232, -57, null], "600 K": [-390, -289, -98, 61], "900 K": [-279, -263, -124, 50]}, "seebeck_coefficient_by_axis_microvolt_per_K": {"a": {"300 K": [-444, -247, -66, null], "600 K": [-272, -298, -115, -53], "900 K": [-152, -209, -152, -72]}, "c": {"300 K": [null, null, null, null], "600 K": [null, null, null, null], "900 K": [null, null, null, null]}}, "conductivity_over_relaxation_time_1e18_per_ohm_m_s": {"300 K": [0.054, 0.54, 5.2, null], "600 K": [0.13, 0.53, 4.9, 26], "900 K": [0.7, 0.91, 4.5, 24]}, "conductivity_over_relaxation_time_by_axis_1e18_per_ohm_m_s": {"a": {"300 K": [0.081, 0.81, 7.8, null], "600 K": [0.19, 0.8, 7.4, 36], "900 K": [1.0, 1.4, 6.8, 34]}, "c": {"300 K": [null, null, null, null], "600 K": [null, null, null, null], "900 K": [null, null, null, null]}}, "undoped_seebeck_coefficient_microvolt_per_K": {"300 K": -284, "600 K": -181, "900 K": -142}, "undoped_seebeck_coefficient_with_scattering_by_density_of_states_microvolt_per_K": {"300 K": -637, "600 K": -385, "900 K": -280}, "undoped_seebeck_coefficient_by_axis_microvolt_per_K": {"a": {"300 K": -288, "600 K": -183, "900 K": -142}, "c": {"300 K": 863, "600 K": null, "900 K": null}}, "undoped_conductivity_over_relaxation_time_1e18_per_ohm_m_s": {"300 K": 0.00073, "600 K": 0.11, "900 K": 0.68}, "undoped_conductivity_over_relaxation_time_by_axis_1e18_per_ohm_m_s": {"a": {"300 K": 0.0011, "600 K": 0.16, "900 K": 1.0}, "c": {"300 K": 7.2e-06, "600 K": null, "900 K": null}}, "undoped_carriers_of_each_sign_per_cm3": {"300 K": 9400000000000000.0, "600 K": 1.5e+18, "900 K": 1.1e+19}, "fermi_level_above_the_conduction_band_bottom_eV": {"300 K": [-0.08, -0.01, 0.11, null], "600 K": [-0.16, -0.07, 0.1, 0.5], "900 K": [-0.14, -0.11, 0.07, 0.46]}, "conductivity_mass_in_electron_masses": {"300 K": [0.52, 0.52, 0.54, null], "600 K": [0.54, 0.54, 0.57, 1.1], "900 K": [0.58, 0.59, 0.63, 1.2]}, "seebeck_mass_in_electron_masses": {"300 K": [0.68, 0.66, 0.49, null], "600 K": [0.55, 0.54, 0.46, null], "900 K": [0.5, 0.49, 0.46, null]}, "highest_power_factor_over_relaxation_time_1e10_W_per_m_K2_s": {"300 K": 3.9, "600 K": null, "900 K": null}, "doping_at_that_power_factor_per_cm3": {"300 K": 3e+19, "600 K": null, "900 K": null}, "seebeck_coefficient_at_that_power_factor_microvolt_per_K": {"300 K": -163, "600 K": null, "900 K": null}, "with_a_coefficient_of_at_least_100_microvolt_per_K": {"highest_power_factor_over_relaxation_time_1e10_W_per_m_K2_s": {"600 K": null, "900 K": null}, "doping_at_that_power_factor_per_cm3": {"600 K": null, "900 K": null}, "seebeck_coefficient_at_that_power_factor_microvolt_per_K": {"600 K": null, "900 K": null}}, "gap_of_these_bands_eV": 0.42}, "structure": {"cell": {"a": 3.474, "c": 27.917}, "sites": [["W", "1a", 0, 0, 0], ["Mo", "1b", 0, 0, 0.5], ["Mo", "2h", "1/3", "2/3", 0.2434], ["Te", "2g", 0, 0, 0.1783], ["Te", "2g", 0, 0, 0.3086], ["Te", "2h", "1/3", "2/3", 0.4348], ["Se", "2h", "1/3", "2/3", 0.0576]], "relaxed_in": "r²SCAN+rVV10", "starting_structure": "a calculated one from the Alexandria database"}, "ground_state": {"method": "r²SCAN+rVV10", "program": "dft", "energy_above_hull_meV_per_atom": 27, "magnetic_order": "none"}, "notes_on_the_results": {"notes": ["The undoped crystal's own electrons and holes change the coefficient by 10 μV/K or more up to 10¹⁸ per cm³ at 600 K and up to 10¹⁹ at 900 K, and the second set's often at heavier doping and lower temperature too. Those values hang on the gap, and on giving electrons and holes the same relaxation time. r²SCAN usually makes a gap too narrow.", "The bands have a gap of 0.42 eV, against a gap of 0.50 eV without spin–orbit coupling.", "The sums count the calculated bands' states within 1.2 eV of the band edges, with BoltzTraP2's limit on the Fermi function's argument (fd._FD_XMAX) set to 60. For the second set, our script finds the mean squared velocity at each energy in bins of 0.005 meV, on up to eight randomly shifted k-meshes.", "BoltzTraP2 interpolated the bands from 173 k-points that symmetry leaves distinct, and misses further points near the edges by about 3 meV. The crystal's lattice planes lie up to 27.9 Å apart, so each k-point near a band edge was put on a line of 16 across the zone, at right angles to those planes. As a check, the sums were repeated with lines of half as many, and with a Fourier series that is smoother from one line to the next, each time with other random shifts. That changes the given tables of Seebeck coefficients and conductivities by 5% or less, with a coefficient's size taken as at least 86 μV/K and at most 500. Any that it changes by over 5%, or doesn't give, is null, as is an axis's coefficient wherever its conductivity is. So is any mass or power factor that rests on one, or itself changes by over 10%, or whose best doping isn't settled.", "A Seebeck coefficient is also null where the Fermi level would lie over 0.5 eV beyond the gap, which wasn't calculated.", "The values without an axis are for grains of all orientations side by side. It can conduct under 5% as well along c as it does at best, so the coefficient there is of little use, and a few carriers of the other sign can set it."]}, "run_times": {"this_property": ["r²SCAN single point, 2 runs (12 atoms): 7 s (49 k-points) and 15 s (242 k-points) on 4 vCPUs (AMD EPYC).", "r²SCAN single point with band energies (12 atoms, 162 k-points, bands at 61 k-points): 15 s on 16 vCPUs (AMD EPYC).", "r²SCAN single point with band energies (12 atoms, 162 k-points, bands at 4 k-points): 19 s on 4 vCPUs (AMD EPYC).", "r²SCAN+SOC single point with band energies, 2 runs (12 atoms, 162 k-points): 26 s (bands at 32 k-points) and 40 s (bands at 46 k-points) on 16 vCPUs (AMD EPYC).", "r²SCAN+SOC single point with band energies (12 atoms, 162 k-points, bands at 133 k-points): 4.0 min on 16 vCPUs (Intel Xeon).", "BoltzTraP2, band interpolation and Boltzmann transport, 3 runs (12 atoms, 32 bands): from 25 s (97 irreducible k-points) to 1.9 min (173 irreducible k-points) on 4 vCPUs (AMD EPYC), summing to 3.6 min.", "Together these used 1.7 vCPU-hours."]}}